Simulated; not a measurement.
{"formula": "AsSe2", "space_group": "C2/m", "property": "Seebeck coefficient against doping and temperature", "of": {"carriers": "electrons"}, "method": {"name": "Boltzmann equation at a constant relaxation time, on r²SCAN's bands with spin–orbit coupling and without rVV10", "program": "The DFT code and BoltzTraP2 26.3.1", "known_error": "In our tests on 18 doped crystals with gaps under 1 eV in r²SCAN, it missed 76 measured coefficients by 24 μV/K in the median, and nine in ten by under 100. Our checks add no k-points between the lines that a note describes, so a value can occasionally be off by several times what they show, above all where many bands cross near an edge, as in a supercell."}, "notes": ["Each mass is that of one parabolic band with as many electrons and the same conductivity or Seebeck coefficient. Those are of the electrons alone, and count the undoped crystal's own among them.", "The values without an axis are for grains of all orientations side by side. In so low a symmetry the axes are the conductivity's principal ones, which are found anew at each doping and temperature.", "While one sign of carrier conducts, the coefficient depends on how the relaxation time changes with energy, and not on its length. The second set of values has scattering in proportion to the density of states, which in doped crystals missed measurements by more, nearly always falling short, and sometimes had the wrong sign.", "The highest power factor is sought among the dopings of 10¹⁷ to 10²¹ per cm³ that give the coefficient the carriers' own sign, and leave the Fermi level within 0.5 eV of the gap.", "Doping only moves the Fermi level in the static crystal's bands, which is crude at 10²¹ per cm³. Phonon drag and polarons are left out, and whether the crystal can be so doped or so heated isn't calculated."], "caution": "Some of these results are doubtful; see the notes after them.", "values": {"net_doping_per_cm3": [1e+18, 1e+19, 1e+20, 1e+21], "seebeck_coefficient_microvolt_per_K": {"300 K": [-511, -316, -145, -40], "600 K": [-605, -417, -227, -76], "900 K": [-151, -441, -277, -105]}, "seebeck_coefficient_with_scattering_by_density_of_states_microvolt_per_K": {"300 K": [-422, -232, -85, -6], "600 K": [-524, -340, -160, -25], "900 K": [17, -355, -209, -47]}, "seebeck_coefficient_by_axis_microvolt_per_K": {"best conducting": {"300 K": [-514, -320, -150, -39], "600 K": [-608, -420, -230, -72], "900 K": [-134, -439, -276, -98]}, "second": {"300 K": [-504, -309, -138, -41], "600 K": [-598, -410, -222, -78], "900 K": [-91, -434, -276, -109]}, "third": {"300 K": [-514, -319, -146, -49], "600 K": [-614, -419, -230, -89], "900 K": [-517, -470, -286, -121]}}, "conductivity_over_relaxation_time_1e18_per_ohm_m_s": {"300 K": [0.09, 0.9, 8.6, 63], "600 K": [0.08, 0.79, 7.6, 58], "900 K": [0.22, 0.7, 6.5, 51]}, "conductivity_over_relaxation_time_by_axis_1e18_per_ohm_m_s": {"best conducting": {"300 K": [0.15, 1.5, 14, 110], "600 K": [0.13, 1.3, 13, 98], "900 K": [0.38, 1.2, 11, 85]}, "second": {"300 K": [0.094, 0.94, 8.6, 58], "600 K": [0.078, 0.77, 7.3, 54], "900 K": [0.23, 0.68, 6.3, 48]}, "third": {"300 K": [0.031, 0.31, 3.0, 22], "600 K": [0.028, 0.28, 2.7, 21], "900 K": [0.055, 0.25, 2.4, 19]}}, "undoped_seebeck_coefficient_microvolt_per_K": {"600 K": 32, "900 K": 21}, "undoped_seebeck_coefficient_with_scattering_by_density_of_states_microvolt_per_K": {"600 K": 200, "900 K": 164}, "undoped_seebeck_coefficient_by_axis_microvolt_per_K": {"best conducting": {"600 K": 68, "900 K": 38}, "second": {"600 K": 104, "900 K": 86}, "third": {"600 K": -713, "900 K": -489}}, "undoped_conductivity_over_relaxation_time_1e18_per_ohm_m_s": {"600 K": 0.011, "900 K": 0.21}, "undoped_conductivity_over_relaxation_time_by_axis_1e18_per_ohm_m_s": {"best conducting": {"600 K": 0.02, "900 K": 0.37}, "second": {"600 K": 0.012, "900 K": 0.23}, "third": {"600 K": 0.0021, "900 K": 0.042}}, "undoped_carriers_of_each_sign_per_cm3": {"600 K": 6.7e+16, "900 K": 1.5e+18}, "fermi_level_above_the_conduction_band_bottom_eV": {"300 K": [-0.08, -0.02, 0.07, 0.25], "600 K": [-0.23, -0.11, 0.02, 0.24], "900 K": [-0.35, -0.22, -0.04, 0.21]}, "conductivity_mass_in_electron_masses": {"300 K": [0.31, 0.31, 0.33, 0.45], "600 K": [0.36, 0.36, 0.37, 0.49], "900 K": [0.42, 0.42, 0.43, 0.55]}, "seebeck_mass_in_electron_masses": {"300 K": [1.1, 1.2, 1.3, 1.4], "600 K": [1.3, 1.3, 1.3, 1.3], "900 K": [1.3, 1.3, 1.3, 1.3]}, "highest_power_factor_over_relaxation_time_1e10_W_per_m_K2_s": {"300 K": 18, "600 K": 46, "900 K": 68}, "doping_at_that_power_factor_per_cm3": {"300 K": 1e+20, "600 K": 3e+20, "900 K": 4e+20}, "seebeck_coefficient_at_that_power_factor_microvolt_per_K": {"300 K": -127, "600 K": -149, "900 K": -166}, "gap_of_these_bands_eV": 0.73}, "structure": {"cell": {"a": 15.691, "b": 3.849, "c": 12.05, "beta": 124.97}, "sites": [["As", "4i", 0.1293, 0, 0.4377], ["As", "4i", 0.1836, 0, 0.0597], ["Se", "4i", 0.1675, 0, 0.8498], ["Se", "4i", 0.2973, 0, 0.6496], ["Se", "4i", 0.4084, 0, 0.4375], ["Se", "4i", 0.467, 0, 0.0671]], "relaxed_in": "r²SCAN+rVV10", "starting_structure": "a guess, made by putting other elements into another crystal's structure, and relaxing or resizing it with learned potentials"}, "ground_state": {"method": "r²SCAN+rVV10", "program": "dft", "energy_above_hull_meV_per_atom": 37, "magnetic_order": "none"}, "notes_on_the_results": {"notes": ["The undoped crystal's own electrons and holes change the coefficient by 10 μV/K or more up to 10¹⁹ per cm³ at 900 K, and the second set's often at heavier doping and lower temperature too. Those values hang on the gap, and on giving electrons and holes the same relaxation time. r²SCAN usually makes a gap too narrow. HSE06 gives these bands a gap of 1.06 eV.", "The bands have a gap of 0.73 eV, against a gap of 0.75 eV without spin–orbit coupling.", "Within 0.3 eV of their bottom, the conduction bands have minima at a point near k = (0.56, 0, −0.56) (2 valleys), at a point near k = (0.82, 0.22, −0.42) (4 valleys, 0.03 eV higher), at a point near k = (1, 0.23, −0.5) (2 valleys, 0.15 eV higher), at a point near k = (0.75, 0, 0.02) (2 valleys, 0.27 eV higher) and further off at other points. Here k is in the reciprocal axes of the conventional cell. Valleys with a barrier of under 15 meV between them count as one. Where two bands cross, the interpolation can make the crossing look like a valley.", "The sums count the calculated bands' states within 1.2 eV of the band edges, with BoltzTraP2's limit on the Fermi function's argument (fd._FD_XMAX) set to 60. For the second set, our script finds the mean squared velocity at each energy in bins of 0.005 meV, on up to eight randomly shifted k-meshes.", "BoltzTraP2 interpolated the bands from 1,289 k-points that symmetry leaves distinct, and misses further points near the edges by about 1 meV. The crystal's lattice planes lie up to 9.9 Å apart, so each k-point near a band edge was put on a line of 12 across the zone, at right angles to those planes. As a check, the sums were repeated with lines of half as many, and with a Fourier series that is smoother from one line to the next, each time with other random shifts. That changes the given tables of Seebeck coefficients and conductivities by 1% or less, with a coefficient's size taken as at least 86 μV/K and at most 500.", "The undoped values hang on the gap, and the coefficient above all on the assumption that electrons and holes have the same relaxation time. At 600 K they hold only for a perfect crystal, since a real one's defects can outnumber so few carriers. At 300 K so few carriers cross the gap that they aren't given.", "The remaining notes are on the crystal's structure and ground state.", "Another structure of this formula, one from Alexandria in space group C2, lies 22 meV per atom below the crystal.", "At its size, the gap in r²SCAN+rVV10 is typically 20 to 40% too narrow, by our tests, and can be under half the real one."]}, "run_times": {"this_property": ["r²SCAN single point, 2 runs (12 atoms): 8 s (36 k-points) and 14 s (120 k-points) on 4 vCPUs (AMD EPYC).", "r²SCAN single point with band energies, 2 runs (12 atoms, 80 k-points): 11 s (bands at 61 k-points) and 14 s (bands at 149 k-points) on 16 vCPUs (AMD EPYC).", "r²SCAN single point with band energies, 2 runs (12 atoms, 80 k-points): 11 s (bands at 15 k-points) and 13 s (bands at 30 k-points) on 4 vCPUs (AMD EPYC).", "r²SCAN+SOC single point with band energies, 6 runs (12 atoms, 81 k-points): from 30 s (bands at 36 k-points) to 85 s (bands at 180 k-points) on 16 vCPUs (AMD EPYC), summing to 6.2 min.", "r²SCAN+SOC single point with band energies, 3 runs (12 atoms, 81 k-points): from 3.8 min to 6.3 min (both of those: bands at 193 k-points) on 16 vCPUs (Intel Xeon), summing to 15 min.", "BoltzTraP2, band interpolation and Boltzmann transport, 3 runs (12 atoms, 11 bands): from 29 s (1,289 irreducible k-points) to 50 s (1,157 irreducible k-points) on 4 vCPUs (AMD EPYC), summing to 2.1 min.", "BoltzTraP2, band interpolation and search for valleys (12 atoms, 11 bands, 717 irreducible k-points): 15 s on 4 vCPUs (Intel Xeon).", "Together these used 5.8 vCPU-hours."]}}